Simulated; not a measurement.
{"step": "AlHCl2* → AlCl2* + H*", "face": "Ir(111)", "about": "Part of a network of reactions for the thermal atomic layer deposition of Ir on itself. The slab was cut from the crystal at rev-vdW-DF2's lattice (a = 3.859 Å), and is 11.1 Å thick, with its lowest 67% of atoms held. In rev-vdW-DF2's tests of this slab with Cl, CO and an adatom, a finer k-mesh than the energies' moved an energy of adsorption by up to 0.02 eV (1.0%), a wider cell (where the site was the same) by 0.05 eV (2.3%), and more held layers by 0.06 eV (2.9%), where the percentages are of those energies' mean size.", "method": "Plane-wave PAW DFT in our DFT code. rev-vdW-DF2 made the structures and vibrations, from starts that learned potentials proposed, and r²SCAN+rVV10, optB88-vdW and RPBE are single points on those structures. optB88-vdW is close kin to rev-vdW-DF2, so their agreement shows little, and RPBE has no dispersion, so it binds large fragments too weakly. A star marks what is adsorbed. Each fragment is alone in its cell on a clean face, where a film that grows is crowded and rough. Energies are electronic, with no zero-point energy unless they say so. The slab is Ir96, with its lowest 64 atoms held, in a cell of 1.03 nm² by 27.5 Å, with a dipole correction. Its k-mesh is 2×2 shifted for structures and 3×3 shifted for energies, which are extrapolated from a Gaussian smearing of 0.2 eV. Each energy had a search for lower electronic states. rev-vdW-DF2's also tested for a magnet, and the other methods have spin only where it found one. Wavenumbers are with the slab held still, so by the reduced mass the stretch of a bond to one of its atoms is too low, by up to about half where that atom is much the lighter. Reactants and products are each at their lowest found, and apart, from runs that aren't among those timed here. Free molecules and solids were relaxed in rev-vdW-DF2 too, in cells and meshes of their own, and each method has one cutoff for them and the slab. Atoms count as bonded within 1.22 times the sum of their covalent radii plus 0.1 Å, and hollows of different stacking aren't told apart.", "search": "The learned potential PET-MAD began 18 scans and 40 guesses with the bonds half made, and refined the lowest, which it also tried at 24 other places. Another learned potential climbed from 32 copies of the lowest tops. DFT tried 1 of the lowest paths, and a lower one may exist. Moves between sites and conformers are taken to be faster than the step. One calculator jumped between all these structures, which is the likely cause of any warning on its trajectory's energy.", "known_errors": ["Against 15 barriers of small molecules on Ru, Rh, Ir and NiAl, derived from measurements (three are those of functionals that match molecular beams, one of them RPBE), the mean absolute error was 0.41 eV (46% of the mean size) in rev-vdW-DF2, 0.50 (55%) in r²SCAN+rVV10, 0.35 (39%) in optB88-vdW and 0.16 (18%) in RPBE. On average rev-vdW-DF2 put the 7 from the gas 0.56 eV (77%) too low, the 5 splittings on the surface 0.29 eV (31%) too low and the 3 recombinations 0.28 eV (22%) too high. In rev-vdW-DF2, 29 differences between them of over 0.2 eV (0.87 on average) were 58% off, and 86% had the right sign. So rev-vdW-DF2 missed our pass mark (0.2 eV and 25%, with differences under 50% off and 85% right in sign). RPBE met it. Trends between faces are barely tested. No measured case had a halogen, a precursor or a large ligand, or was on Mo or a silicide.", "In all 26 whole reactions that were checked against tabulated enthalpies (of metal halides, carbonyls and RuO₄), all four methods put the way from the gaseous precursor to the film too far uphill, by a mean 1.6 to 1.9 eV a molecule (47% to 57% of the mean size). Their spread doesn't show this error, and how it's shared among the steps is unknown.", "A random 162 steps were searched again on PET-MAD alone, about three times as hard and from another seed. In rev-vdW-DF2 its top was over 0.1 eV lower (about 14% of a typical barrier) in 24, and that much higher in 11. Only 10 of the lower ones were converged saddles that lead to the products, and those were at most 0.5 eV lower.", "As a test of the program alone, VASP made r²SCAN+rVV10 single points on the same structures for 1099 steps of smaller fragments without spin. Its barriers differed from our DFT code's by a mean 0.004 eV (0.6% of their mean size), and by at most 0.03."], "outcome": "The top is a saddle that was converged on DFT's forces, with a negative curvature along its mode. DFT relaxations from its two sides gave the structures before and after it. Those could stop at 0.05 eV/Å, so either may be a shelf and no true minimum. The Al–H distance is already 2.03 Å in the minimum before this saddle, as such a bond is stretched in the reactant too.", "top_above_the_reactants_eV": {"rev-vdW-DF2": 0.17, "r²SCAN+rVV10": 0.21, "optB88-vdW": 0.2, "RPBE": 0.19, "range": "0.04 eV, 21% of their mean size (0.04 eV without RPBE)"}, "top_above_the_free_molecule_eV": {"rev-vdW-DF2": -2.91, "r²SCAN+rVV10": -3.4, "optB88-vdW": -2.8, "RPBE": -1.96, "range": "1.44 eV, 52% of their mean size (0.60 eV without RPBE)", "signs": "agree"}, "reaction_energy_eV": {"rev-vdW-DF2": 0.09, "r²SCAN+rVV10": 0.13, "optB88-vdW": 0.08, "RPBE": 0.09, "range": "0.05 eV, of values near zero (0.05 eV without RPBE)", "signs": "agree"}, "rates": {"about": "By transition-state theory, at kT/h over the highest in free energy of the top and the two sides, with no tunnelling, diffusion or count of equivalent paths. Where two fragments meet, a constant is per site, and is to be multiplied by both coverages. The adsorbate's atoms vibrate harmonically on a rigid slab, with imaginary modes and those under 50 cm⁻¹ raised to that, which understates the entropy of what is loosely bound.", "°C": [200, 300, 400], "forward": {"rev-vdW-DF2_zero_point_change_to_the_top_eV": -0.08, "rev-vdW-DF2_prefactor_over_the_top_at_300_°C_per_s": "1.2e+13", "log10_rate_constant_per_s": {"rev-vdW-DF2": [12.0, 12.2, 12.4], "r²SCAN+rVV10": [11.6, 11.9, 12.1], "optB88-vdW": [11.7, 12.0, 12.2], "RPBE": [11.8, 12.1, 12.3], "range": [0.4, 0.3, 0.3], "range_without_RPBE": [0.4, 0.3, 0.3]}}, "backward": {"rev-vdW-DF2_zero_point_change_to_the_top_eV": -0.06, "rev-vdW-DF2_prefactor_over_the_top_at_300_°C_per_s": "6.4e+12", "log10_rate_constant_per_s": {"rev-vdW-DF2": [12.5, 12.6, 12.6], "r²SCAN+rVV10": [12.6, 12.6, 12.7], "optB88-vdW": [12.1, 12.2, 12.4], "RPBE": [12.4, 12.5, 12.6], "range": [0.5, 0.4, 0.3], "range_without_RPBE": [0.5, 0.4, 0.3]}}, "from_the_gas": {"about": "Of an ideal gas that is trapped at every collision, and then either leaves or takes this step, on 15 sites a nm².", "collisions_per_site_and_s_at_10_Pa": [8100.0, 7400.0, 6800.0], "log10_chance_per_collision": {"rev-vdW-DF2": [0.0, 0.0, 0.0], "r²SCAN+rVV10": [0.0, 0.0, 0.0], "optB88-vdW": [0.0, 0.0, 0.0], "RPBE": [0.0, 0.0, 0.0], "range": [0.0, 0.0, 0.0], "range_without_RPBE": [0.0, 0.0, 0.0]}}}, "in_rev-vdW-DF2": {"apart": {"AlHCl2*": "Al to 3 Ir; Cl to 1 Ir; H to 1 Ir", "AlCl2*": "Al to 3 Ir; Cl to 1 Ir", "H*": "H to 1 Ir"}, "along_the_path": {"before": {"eV_against_the_top_on_the_structures_mesh": -0.17, "parting_Al1–H4_Å": 2.03, "bonded": "Al to 3 Ir; Cl to 1 Ir; H to 1 Ir"}, "top": {"eV_against_the_top_on_the_structures_mesh": 0.0, "parting_Al1–H4_Å": 2.95, "bonded": "Al to 3 Ir; Cl to 1 Ir; H to 2 Ir"}, "after": {"eV_against_the_top_on_the_structures_mesh": 0.0, "parting_Al1–H4_Å": 3.01, "bonded": "Al to 3 Ir; Cl to 1 Ir; H to 1 Ir"}}, "at_the_top": {"bonds_to_the_slab_Å": {"Al1–Ir(s)": [2.49, 2.49, 2.99], "Cl3–Ir(s)": [2.5], "H4–Ir(s)": [1.75, 1.97]}, "own_bonds_Å": {"Al1–Cl2": 2.1, "Al1–Cl3": 2.25}, "bader_charge_e": 0.68, "bader_charges_e": {"Al1": 2.19, "Cl2": -0.79, "Cl3": -0.62, "H4": -0.11}, "work_function_eV": {"clean": 5.75, "with_it": 5.94}, "d_band_centre_of_the_bonded_atoms_when_clean_eV": -2.13, "largest_move_of_a_slab_atom_Å": 0.09, "wavenumbers_cm-1": "208i 49 50 81 94 178 182 222 362 447 545 1421", "structure_Å": "Al1 0.00 0.00 2.11; Cl2 -0.98 0.55 3.88; Cl3 1.90 -1.12 2.58; H4 -2.03 -1.93 1.17; Ir(s) -0.90 -1.13 0.08; Ir(s) 1.89 -1.13 0.08; Ir(s) 0.49 1.30 0.04; Ir(s) -2.25 -3.51 0.02"}}, "notes": ["No barrier was sought between the gas and its adsorbed state."], "doubts": ["Some of these results are doubtful; see the notes after them."], "notes_on_the_results": {"doubts": ["AlHCl2* is 1.15 eV higher in rev-vdW-DF2 in the lowest pose found with no bond past the usual limit."]}, "run_times": ["a search for a fragment's poses with the learned potential PET-MAD (100 atoms): 499 s on 16 vCPUs (AMD EPYC).", "a search for a step's saddles with the learned potential PET-MAD (100 atoms): 2,808 s on 16 vCPUs (Intel Xeon).", "rev-vdW-DF2 search for a saddle and its ends in our DFT code, with the learned potential PET-MAD choosing the steps, 4 runs (100 atoms): 198 to 4,481 s each on 16 vCPUs (AMD EPYC).", "rev-vdW-DF2 relaxation of a slab in our DFT code (96 atoms): 58 s on 16 vCPUs (AMD EPYC).", "rev-vdW-DF2 single point on a slab in our DFT code, with a search for lower electronic states, 3 runs (96 to 100 atoms): 30 to 521 s each on 16 vCPUs (AMD EPYC).", "r²SCAN+rVV10 single point on a slab in our DFT code, with a search for lower electronic states, 2 runs (96 to 100 atoms): 206 to 281 s each on 16 vCPUs (AMD EPYC).", "optB88-vdW single point on a slab in our DFT code, with a search for lower electronic states, 2 runs (96 to 100 atoms): 52 to 133 s each on 16 vCPUs (AMD EPYC, Intel Xeon).", "RPBE single point on a slab in our DFT code, with a search for lower electronic states, 2 runs (96 to 100 atoms): 39 to 93 s each on 16 vCPUs (AMD EPYC, Intel Xeon).", "searches for saddles and their ends with a learned potential, and not DFT (100 atoms): 20 s on one shared H100.", "rev-vdW-DF2 force constants of an adsorbate by finite differences in our DFT code (100 atoms): 553 s on 16 vCPUs (AMD EPYC)."]}